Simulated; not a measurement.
{"formula": "BiCO3", "space_group": "R-3m", "property": "effective masses", "method": {"name": "r²SCAN+rVV10 without spin–orbit coupling or phonons, as the bare bands' conductivity masses, averaged over each edge's carriers at 300 K", "program": "The DFT code and BoltzTraP2 26.3.1", "known_error": "Without spin–orbit coupling, masses in compounds of Tl, Pb, Bi, Po or At can be far off, and in our tests on two lead chalcogenides were about four times the measured ones or more."}, "notes": ["A carrier's mass is the harmonic mean over directions.", "The distance to the next band is the least at one k-point, among the states within 0.1 eV of the edge.", "Spin–orbit coupling on its heavy atoms can change the masses markedly.", "Coordinates of k are in the reciprocal axes of the conventional cell.", "The remaining notes are on the crystal's structure and ground state.", "Without spin–orbit coupling, a wide gap in r²SCAN+rVV10 of an oxide of Bi is typically within about 10% of the measured edge of absorption.", "With spin–orbit coupling a gap in r²SCAN+rVV10 is usually too narrow, so it needn't be nearer the real one than the gap without."], "structure": {"cell": {"a": 5.049, "c": 18.066}, "sites": [["Bi", "6c", 0, 0, 0.0857], ["C", "6c", 0, 0, 0.4153], ["O", "18h", 0.1467, 0.8533, 0.4157]], "relaxed_in": "r²SCAN+rVV10", "starting_structure": "a calculated one from the Alexandria database"}, "values": {"electron_mass_mₑ": 0.42, "electron_masses_by_direction_mₑ": {"in the ab plane": 0.34, "along c": 0.75}, "electron_density_of_states_mass_mₑ": 0.96, "effective_density_of_conduction_states_at_300_K_per_cm3": 2.4e+19, "conduction_bottom_at": "zone-boundary point k = (0.5, 0, 0.5)", "distance_to_the_next_conduction_band_eV": 1.27, "hole_mass_mₑ": 0.66, "hole_masses_by_direction_mₑ": {"in the ab plane": 1.4, "along c": 0.31}, "hole_density_of_states_mass_mₑ": 0.85, "effective_density_of_valence_states_at_300_K_per_cm3": 2e+19, "valence_top_at": "zone-boundary point k = (0, 0, 1.5)", "distance_to_the_next_valence_band_eV": 1.63}, "ground_state": {"method": "r²SCAN+rVV10", "program": "dft", "energy_above_hull_meV_per_atom": 63, "magnetic_order": "none"}, "notes_on_the_results": {"notes": ["The remaining notes are on the crystal's structure and ground state.", "The crystal's relaxation began in space group C2/m with 10 atoms in the primitive cell, and ended within 0.03 Å of the higher symmetry of space group R-3m."]}, "run_times": {"this_property": ["r²SCAN+rVV10 single point with band energies, 5 runs (10 atoms, 75 k-points): from 6 s (bands at 262 k-points) to 9 s (bands at 320 k-points) on 16 vCPUs (AMD EPYC), summing to 39 s.", "BoltzTraP2, band interpolation and Boltzmann transport (10 atoms, 2 bands, 640 irreducible k-points): 9 s on 4 vCPUs (AMD EPYC).", "Together these used 11 vCPU-minutes."]}}